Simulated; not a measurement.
{"formula": "Mg2GaPN4", "space_group": "Pmn2_1", "property": "Seebeck coefficient against doping and temperature", "of": {"carriers": "electrons"}, "method": {"name": "Boltzmann equation at a constant relaxation time, on HSE06's bands with spin–orbit coupling, as our own script fitted them to its levels and r²SCAN's", "program": "The DFT code and BoltzTraP2 26.3.1"}, "notes": ["BoltzTraP2 interpolated the bands from 220 k-points that symmetry leaves distinct, and misses further points near the edges by about 1 meV.", "Each mass is that of one parabolic band with as many electrons and the same conductivity or Seebeck coefficient.", "The values without an axis are for grains of all orientations side by side.", "While one sign of carrier conducts, the coefficient depends on how the relaxation time changes with energy, and not on its length. The second set of values has scattering in proportion to the density of states, which in doped crystals missed measurements by more, nearly always falling short, and sometimes had the wrong sign.", "The highest power factor is sought among the dopings of 10¹⁷ to 10²¹ per cm³ that give the coefficient the carriers' own sign, and leave the Fermi level within 0.5 eV of the gap.", "Doping only moves the Fermi level in the static crystal's bands, which is crude at 10²¹ per cm³. Phonon drag and polarons are left out, and whether the crystal can be so doped or so heated isn't calculated.", "The remaining notes are on the crystal's structure and ground state.", "The gap in r²SCAN is typically 20 to 30% too narrow, by our tests."], "caution": "Some of these results are doubtful; see the notes after them.", "values": {"net_doping_per_cm3": [1e+18, 1e+19, 1e+20, 1e+21], "seebeck_coefficient_microvolt_per_K": {"300 K": [-354, -169, -49, null], "600 K": [-444, -251, -93, null], "900 K": [-499, -304, -131, null]}, "seebeck_coefficient_with_scattering_by_density_of_states_microvolt_per_K": {"300 K": [-305, -128, -27, null], "600 K": [-394, -203, -56, null], "900 K": [-445, -251, -83, null]}, "seebeck_coefficient_by_axis_microvolt_per_K": {"a": {"300 K": [-355, -170, -50, null], "600 K": [-446, -253, -96, null], "900 K": [-503, -308, -136, null]}, "b": {"300 K": [-354, -169, -49, null], "600 K": [-445, -251, -93, null], "900 K": [-500, -304, -131, null]}, "c": {"300 K": [-352, -167, -46, null], "600 K": [-441, -247, -87, null], "900 K": [-492, -296, -120, null]}}, "conductivity_over_relaxation_time_1e18_per_ohm_m_s": {"300 K": [0.084, 0.84, 7.6, null], "600 K": [0.081, 0.81, 7.5, null], "900 K": [0.078, 0.77, 7.3, null]}, "conductivity_over_relaxation_time_by_axis_1e18_per_ohm_m_s": {"a": {"300 K": [0.12, 1.1, 11, null], "600 K": [0.11, 1.1, 11, null], "900 K": [0.11, 1.1, 10, null]}, "b": {"300 K": [0.075, 0.74, 6.8, null], "600 K": [0.072, 0.72, 6.7, null], "900 K": [0.069, 0.69, 6.5, null]}, "c": {"300 K": [0.062, 0.61, 5.3, null], "600 K": [0.059, 0.58, 5.2, null], "900 K": [0.055, 0.54, 4.9, null]}}, "fermi_level_above_the_conduction_band_bottom_eV": {"300 K": [-0.04, 0.04, 0.22, null], "600 K": [-0.14, -0.01, 0.21, null], "900 K": [-0.26, -0.07, 0.19, null]}, "conductivity_mass_in_electron_masses": {"300 K": [0.33, 0.34, 0.37, null], "600 K": [0.35, 0.35, 0.38, null], "900 K": [0.36, 0.36, 0.39, null]}, "seebeck_mass_in_electron_masses": {"300 K": [0.34, 0.34, 0.35, null], "600 K": [0.34, 0.34, 0.36, null], "900 K": [0.35, 0.35, 0.36, null]}, "highest_power_factor_over_relaxation_time_1e10_W_per_m_K2_s": {"300 K": 2.5, "600 K": 6.8, "900 K": 12}, "doping_at_that_power_factor_per_cm3": {"300 K": 2e+19, "600 K": 5e+19, "900 K": 1e+20}, "seebeck_coefficient_at_that_power_factor_microvolt_per_K": {"300 K": -130, "600 K": -135, "900 K": -131}, "gap_of_these_bands_eV": 4.05}, "structure": {"cell": {"a": 6.144, "b": 5.633, "c": 5.075}, "sites": [["Mg", "4b", 0.2479, 0.171, 0], ["Ga", "2a", 0, 0.3542, 0.4933], ["P", "2a", 0, 0.6644, 0.9904], ["N", "2a", 0, 0.3924, 0.1112], ["N", "2a", 0, 0.6553, 0.667], ["N", "4b", 0.2226, 0.8126, 0.089]], "relaxed_in": "r²SCAN", "starting_structure": "a calculated one from the Alexandria database"}, "ground_state": {"method": "r²SCAN", "program": "dft", "energy_above_hull_meV_per_atom": 34, "magnetic_order": "none"}, "notes_on_the_results": {"notes": ["The bands are r²SCAN's, corrected by a fit to HSE06's own levels at 42 k-points. Near the edges the fit misses a point that is left out of it by about 2 meV, on average.", "The bands have a gap of 4.05 eV, against a gap of 3.13 eV in r²SCAN with spin–orbit coupling.", "Within 0.3 eV of their bottom, the conduction bands have minima at Γ (one valley).", "A null Seebeck coefficient at one doping is where the Fermi level would lie over 0.5 eV beyond the gap, which wasn't calculated."], "on_the_method": {"known_error": "In our only tests with gaps over 1 eV in r²SCAN, on three oxides and TiCoSb, whose gaps reach 2.2 eV, it fell short of all 14 measured coefficients, typically by a third."}}, "run_times": {"this_property": ["r²SCAN+SOC single point with band energies, 6 runs (16 atoms, 54 k-points): from 13 s (bands at 12 k-points) to 55 s (bands at 117 k-points) on 16 vCPUs (AMD EPYC), summing to 2.7 min.", "Gaussian-process model of a hybrid's correction to the bands, 3 runs: 1 to 2 s each on 4 vCPUs (Intel Xeon), summing to 5 s.", "HSE06+SOC single point with band energies, 2 runs (16 atoms, 36 k-points, light settings): 3.3 min (bands at 12 k-points) and 6.2 min (bands at 18 k-points) on 16 vCPUs (AMD EPYC).", "BoltzTraP2, band interpolation and Boltzmann transport (16 atoms, 16 bands, 220 irreducible k-points): 6 s on 4 vCPUs (Intel Xeon).", "BoltzTraP2, band interpolation and search for valleys (16 atoms, 16 bands, 220 irreducible k-points): 2 s on 4 vCPUs (Intel Xeon).", "Together these used 3.3 vCPU-hours."]}}